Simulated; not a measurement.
{"material": "amorphous Ta₆₇Ti₁₃Ge₁₂Hf₈ oxide", "family": "optical oxide films and glasses", "design": {"base": "Ta", "second": "Hf", "second_percent": 8, "third": "Ge", "third_percent": 12, "fourth": "Ti", "fourth_percent": 13}, "nominal_atomic_percent": {"Ge": 3.6, "Hf": 2.4, "O": 70.01, "Ta": 20.09, "Ti": 3.9}, "method": "The learned potential PET-MAD-S 1.6 cooled 6 melts of about 100 atoms (starting temperature 4100 to 4500 K) at 91 to 99 K/ps, with its pressure corrected to DFT's, to 45% of their starting temperature, and then to 300 K in a few ps. r²SCAN+rVV10 then relaxed each glass's atoms and volume at 0 K. Springs kept the hot anions from pairing. So fast a quench leaves more disorder than a real glass has, and the composition may really crystallise or unmix. VASP then calculated the cells in r²SCAN+rVV10 at one k-point, without spin. A cell counts as relaxed if no force is over 0.15 eV/Å. A learned potential proposes how the ions follow a strain or a field, and directions in which it slides are pinned. That can leave one cell's modulus a fifth too high. The moduli are Voigt's averages, an upper bound. Neighbours are counted within 1.32 times the cation's usual distance to its three nearest anions, and their means are over the cations. The mean bond length averages each kind of bond's median. The formation energy is from the elements' crystals and molecules, whose runs had their own cutoff and k-meshes, with no correction. The electrons' responses are plain r²SCAN's. The spectrum is of independent electrons on a finer mesh, with the empty bands raised by HSE06's shift. Tauc's line is fitted where α is 30,000 to 200,000 per cm, and no gap is given where it ends well below the cells' lowest transitions. The index is at 633 nm, from ε∞ in a finite field, with that spectrum's dispersion.", "check_against_measurements": {"summary": "Against measurements on dense films and bulk glasses of oxides and oxynitrides, this method's mean error, and its root-mean-square error in a change, were: density 1% low and 5% (45 cases); Young's modulus 18% low and 21% (29 cases); index 1% high and 3% (34 cases); dielectric constant κ 3% low and 37% (76 cases); Tauc gap 13% low and 23% (31 cases, and 1 with no value). Over amorphous materials of all sorts, they were 1% high and 2% for 50 bond lengths, and 1% high and 13% for 53 coordination numbers. No formation energy or thermal conductivity was compared.", "properties": {"density": {"bar": "met", "least_change_taken_as_resolved": "12%"}, "Young's modulus": {"bar": "missed, with an error in a change of 21% (23% among films), against a bar of 11% and 64% for predicting no change", "least_change_taken_as_resolved": "26%"}, "refractive index": {"bar": "missed, with an error in a change of 4.1% among films, against a bar of 3.5% and 19% for predicting no change", "least_change_taken_as_resolved": "7%"}, "dielectric constant κ": {"bar": "missed, with an error in a change of 37% (45% among films), against a bar of 15% and 90% for predicting no change", "least_change_taken_as_resolved": "57%"}, "Tauc gap": {"bar": "missed, with an error in a change of 23%, against a bar of 9% and 39% for predicting no change", "least_change_taken_as_resolved": "26%"}, "mean bond length": {"bar": "missed, with an error in a change of 2.7% among films, against a bar of 2% and 22% for predicting no change", "least_change_taken_as_resolved": "4%"}, "mean coordination number": {"bar": "missed, with an error in a change of 13% (15% among films), against a bar of 10% and 69% for predicting no change", "least_change_taken_as_resolved": "17%"}}}, "density_g_per_cm3": {"mean": 7.008, "standard_error": 0.137, "cells": 6}, "youngs_modulus_gpa": {"mean": 96.441, "standard_error": 6.45, "cells": 6}, "refractive_index": {"mean": 2.127, "standard_error": 0.015, "cells": 4}, "static_dielectric_constant": {"mean": 19.085, "standard_error": 1.274, "cells": 4}, "tauc_gap_ev": {"mean": 4.533, "standard_error": 0.046, "cells": 4}, "mean_coordination": {"mean": 5.578, "standard_error": 0.069, "cells": 6}, "mean_bond_length_angstrom": {"mean": 1.953, "standard_error": 0.005, "cells": 6}, "formation_energy_ev_per_atom": {"mean": -2.954, "standard_error": 0.013, "cells": 6}, "reuss_lower_bound_on_youngs_modulus_gpa": 89.388, "neighbours": {"Ge": {"O": {"number": 4.364, "median_distance_angstrom": 1.778}}, "Hf": {"O": {"number": 6.357, "median_distance_angstrom": 2.101}}, "O": {"Ge": {"number": 0.229, "median_distance_angstrom": 1.778}, "Hf": {"number": 0.212, "median_distance_angstrom": 2.101}, "Ta": {"number": 1.643, "median_distance_angstrom": 1.962}, "Ti": {"number": 0.307, "median_distance_angstrom": 1.932}}, "Ta": {"O": {"number": 5.75, "median_distance_angstrom": 1.962}}, "Ti": {"O": {"number": 5.375, "median_distance_angstrom": 1.932}}}, "spectrum": {"note": "Near and below the gap it includes the defect states that so fast a quench leaves.", "photon_energy_ev": [3.5, 4.0, 4.5, 5.0, 5.5, 6.0, 6.5, 7.0, 7.5], "epsilon_2": [0.0, 0.0, 0.037, 0.546, 2.101, 3.635, 4.907, 5.403, 5.305]}, "notes_on_the_results": {"remarks": ["HSE06's highest filled and lowest empty levels at Γ, which may be a defect's, lie 4.75, 4.26, 4.54, 4.42 eV apart in the cells. It puts the six levels on each side of the gap 1.18 eV further apart, on average, than r²SCAN does.", "Tauc's line is fitted to the cells' mean r²SCAN spectrum of independent electrons, raised by that much, where α is 30,000 to 200,000 cm⁻¹. α first reaches 10,000 cm⁻¹ at 4.65 eV and 100,000 cm⁻¹ at 5.20 eV.", "The cells' own indices are 2.097, 2.158, 2.107, 2.145, and those cells' mean density is 7.175 g/cm³."]}, "run_times": ["melt and quench on the learned potential PET-MAD-S 1.6 (with VASP's single points, to correct its pressure), 6 runs (100 atoms): 7,789 to 8,411 s each on 4 vCPUs (AMD EPYC).", "r²SCAN+rVV10 relaxation in VASP, 6 runs (100 atoms): 1,345 to 4,708 s each on 16 vCPUs (AMD EPYC, Intel Xeon).", "r²SCAN response to a field in VASP, 4 runs (100 atoms): 1,199 to 2,959 s each on 16 vCPUs (AMD EPYC, Intel Xeon).", "r²SCAN+rVV10 force constants in VASP, 4 runs (100 atoms): 968 to 1,464 s each on 16 vCPUs (AMD EPYC, Intel Xeon).", "r²SCAN+rVV10 elastic constants in VASP, 6 runs (100 atoms): 1,677 to 2,524 s each on 16 vCPUs (AMD EPYC, Intel Xeon).", "HSE06 levels in VASP, 4 runs (100 atoms): 215 to 334 s each on 16 vCPUs (AMD EPYC).", "r²SCAN optical spectrum in VASP, 4 runs (100 atoms): 557 to 1,112 s each on 16 vCPUs (AMD EPYC, Intel Xeon)."]}